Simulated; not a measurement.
{"formula": "C2H18CdN2O12S2", "space_group": "P-1", "property": "relaxed structure and formation energy", "method": {"name": "r²SCAN+rVV10", "program": "dft", "known_error": "On molecular and organic crystals with hydrogen in our tests, none with a Hubbard U, it put 14 formation energies 0.1 eV per atom below their measured enthalpies, and made volumes 5% too small, on average. Its competing phases and elements may have used any of our builds. Put on one zero, their energies agreed within 0.13 meV per atom in nine of ten, but about one magnetic run in fifty ended in another state."}, "notes": ["The hull is built from a list of measured and predicted phases of these elements, in the same method. Most of those were relaxed by a learned potential and then loosely by DFT, which in a few left the potential's cell as it was.", "The formation energy leaves out zero-point energy, which matters with so much hydrogen, and in our tests those of compounds rich in N–H bonds lay 0.06 to 0.19 eV per atom below their measured enthalpies.", "The cohesive energy is relative to free atoms, and not to free molecules.", "An organic compound can lie far above the hull and still keep, since its bonds change only over high barriers.", "The groups are judged by their atoms' distances, and leave out bonds to metals.", "A label such as H1 counts that element's sites, in the structure's order.", "Our list of phases has no other structure of this formula, so none was compared.", "In a crystal of molecules, the gap in r²SCAN+rVV10 was typically 35 to 45% narrower than by G₀W₀ in our tests."], "structure": {"cell": {"a": 6.873, "b": 7.154, "c": 7.33, "alpha": 74.32, "beta": 70.49, "gamma": 78.03}, "sites": [["N", "2i", 0.324, 0.4969, 0.7583], ["H", "2i", 0.0368, 0.7385, 0.3682], ["H", "2i", 0.1558, 0.6089, 0.2122], ["H", "2i", 0.2018, 0.595, 0.7219], ["H", "2i", 0.2593, 0.9582, 0.6116], ["H", "2i", 0.2649, 0.3835, 0.8746], ["H", "2i", 0.3636, 0.339, 0.5438], ["H", "2i", 0.4172, 0.941, 0.7275], ["H", "2i", 0.4101, 0.5675, 0.8033], ["H", "2i", 0.4169, 0.6878, 0.3715], ["Cd", "1a", 0, 0, 0], ["C", "2i", 0.458, 0.4169, 0.5847], ["S", "2i", 0.2069, 0.2203, 0.2513], ["O", "2i", 0.0035, 0.7418, 0.6119], ["O", "2i", 0.0543, 0.7258, 0.2332], ["O", "2i", 0.1871, 0.189, 0.0649], ["O", "2i", 0.2752, 0.9169, 0.7452], ["O", "2i", 0.3204, 0.3923, 0.1949], ["O", "2i", 0.3241, 0.0449, 0.3449]], "relaxed_in": "r²SCAN+rVV10", "before_relaxation": {"source": "a measured one from the Crystallography Open Database", "space_group": "P-1", "cell": {"a": 6.911, "b": 7.306, "c": 7.363, "alpha": 74.01, "beta": 71.73, "gamma": 78.04}, "sites": [["N", "2i", 0.3362, 0.4986, 0.7572], ["H", "2i", 0.061, 0.735, 0.347], ["H", "2i", 0.161, 0.64, 0.205], ["H", "2i", 0.2386, 0.5923, 0.727], ["H", "2i", 0.265, 0.956, 0.633], ["H", "2i", 0.2789, 0.4054, 0.8533], ["H", "2i", 0.3591, 0.3685, 0.54], ["H", "2i", 0.396, 0.939, 0.74], ["H", "2i", 0.4219, 0.5448, 0.7964], ["H", "2i", 0.4425, 0.682, 0.3855], ["Cd", "1a", 0, 0, 0], ["C", "2i", 0.4515, 0.4208, 0.5821], ["S", "2i", 0.1972, 0.2289, 0.248], ["O", "2i", 0.0064, 0.7313, 0.6172], ["O", "2i", 0.0857, 0.744, 0.2263], ["O", "2i", 0.1695, 0.1998, 0.0659], ["O", "2i", 0.2748, 0.9301, 0.7472], ["O", "2i", 0.3108, 0.3959, 0.1881], ["O", "2i", 0.3154, 0.058, 0.341]]}}, "values": {"formation_energy_eV_per_atom": -0.966, "energy_above_hull_meV_per_atom": 53, "cohesive_energy_eV_per_atom": 3.91, "band_gap_eV": 5.39, "gap_is_direct": false, "least_direct_gap_eV": 5.52, "density_g_per_cm3": 2.25, "volume_Å3_per_atom": 8.77, "magnetic_order": "none", "covalent_groups_of_non_metals_per_formula_unit": {"C2H10N2": 1, "H2O": 4, "SO4": 2}, "dimensions_of_bonding": 0, "is_polar": false, "nearest_neighbours_Å": {"H–O": 0.98, "N–H": 1.03, "H–C": 1.09, "S–O": 1.48, "Cd–O": 2.28}, "neighbours": {"N": "3 H (1 at 1.03 and 2 at 1.04 Å) and 1 C at 1.48 Å", "H1, H2 and H7": "1 O at 0.98 to 0.99 Å, facing 1 O at 1.69 to 1.73 Å (O–H···O 167 to 176°)", "H3 and H8": "1 N at 1.03 to 1.04 Å, facing 1 O at 1.81 to 1.94 Å (N–H···O 149 to 167°)", "H4": "1 O at 0.98 Å, facing 1 O at 1.81 Å (O–H···O 160°)", "H5": "1 N at 1.04 Å, facing 1 O at 1.71 Å (N–H···O 176°)", "H6 and H9": "1 C at 1.09 Å", "Cd": "6 O at 2.28 Å [CdO₆ octahedron, angles 83 to 97°]", "C": "2 H at 1.09 Å (109° apart), 1 N at 1.48 Å and 1 C at 1.52 Å (N–C–C 109°)", "S": "4 O (3 at 1.48 and 1 at 1.50 Å)", "O1, O5 and O6": "1 S at 1.48 Å", "O2 and O4": "2 H at 0.98 to 0.99 Å (105 to 106° apart) and 1 Cd at 2.28 Å", "O3": "1 S at 1.50 Å and 1 Cd at 2.28 Å (S–O–Cd 134°)"}, "lowest_mixture_of_other_formulas": [{"formula": "NH4HCO3", "space_group": "Pccn", "share_of_atoms": 0.54, "formation_energy_eV_per_atom": -0.965, "structure_is_from": "the Materials Project"}, {"formula": "H2O", "space_group": "R-3", "share_of_atoms": 0.284, "formation_energy_eV_per_atom": -1.067, "structure_is_from": "the Materials Project"}, {"formula": "CdSO4·H2O", "space_group": "P2_1/c", "share_of_atoms": 0.122, "formation_energy_eV_per_atom": -1.428, "structure_is_from": "the Materials Project"}, {"formula": "CdS", "space_group": "P6_3mc", "share_of_atoms": 0.027, "formation_energy_eV_per_atom": -0.786, "structure_is_from": "the Materials Project"}, {"formula": "S", "share_of_atoms": 0.027}], "energy_above_that_mixture_meV_per_atom": 53}, "measured": ["Measured at an unlisted temperature: a = 6.911 Å, b = 7.306 Å, c = 7.363 Å, α = 74.01°, β = 71.73° and γ = 78.04° (Rekik et al., Acta Crystallographica E, 2011; COD 2231479). The relaxed volume is 3.6% smaller. In the measured cell, the relaxed fractional coordinates put every atom within 0.27 Å of its measured place.", "Measured: volume 9.09 Å³/atom (293 K, diffraction)."], "notes_on_the_results": {"notes": ["DFT reaches this structure both by itself and after a learned potential has taken the relaxation's first steps. No distortion of lower symmetry was looked for, except any that an order of spins or orbitals brings, so the crystal may be unstable against one.", "Through its 6 O, Cd shares corners with 2 S. Through its 4 O, S shares a corner with 1 Cd. That count leaves out N and C.", "The strongest bonds, judged by their lengths, form separate CdH₈S₂O₁₂ and C₂H₁₀N₂ groups, and the shortest contact between those is H–O at 1.69 Å. That joins two of one kind of part, and not parts of different kinds. Between atoms other than H it is O–O at 2.66 Å.", "The formation energy is relative to N₂ molecules, H₂ molecules, hcp Cd, graphite, orthorhombic S₈ and O₂ molecules.", "The relaxed crystal is itself among the listed phases, and the Materials Project or the COD lists a sample in its space group.", "No moments survive from a start with parallel spins.", "The band gap is indirect, from the zone-boundary point k = (0.5, 0, 0.5) to Γ. The least direct gap lies at Γ. Here k is in the reciprocal axes of the conventional cell."]}, "run_times": {"relaxation_and_ground_state": ["The learned potential PET-MAD, first guess at the structure, which DFT may not use (37 atoms): 26 s on 4 vCPUs (AMD EPYC).", "r²SCAN+rVV10 single point, 2 runs (37 atoms, 36 k-points, spin-polarised): 10 to 11 s each on 16 vCPUs (AMD EPYC).", "r²SCAN+rVV10 relaxation, 4 runs (37 atoms): from 13 s (3×3×3 k-mesh, 6 steps) to 25 s (36 k-points, 9 steps) on 16 vCPUs (AMD EPYC), summing to 75 s.", "r²SCAN+rVV10 single point with band energies, 2 runs (37 atoms, 36 k-points): 13 s (bands at 37 k-points) and 19 s (bands at 144 k-points) on 16 vCPUs (AMD EPYC).", "Together these used 36 vCPU-minutes."]}}